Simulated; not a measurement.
{"formula": "SrMn4O8", "space_group": "R-3m", "property": "magnetic moments under pressure", "method": {"name": "r²SCAN+U (U = 1.7 eV on Mn), from cells of slightly less and more volume with the shape and atoms relaxed, at 0 K", "program": "dft", "known_error": "In our tests of r²SCAN on three strongly magnetic metals, the net moment's fall with pressure was within 12% of the measured one in two of them, but three times too small in YFe₂, and in 29 crystals whose d ln m/d ln V was 1 or more, another meta-GGA found no magnetic order in half, and typically differed by a factor of two in the rest."}, "notes": ["The remaining notes are on the crystal's structure and ground state.", "r²SCAN+U can choose the wrong magnetic order, or give one to a crystal that really has none."], "caution": "Some of these results are doubtful; see the notes after them.", "structure": {"cell": {"a": 5.856, "c": 18.001}, "sites": [["Sr", "3a", 0, 0, 0], ["Mn", "3b", 0, 0, 0.5], ["Mn", "9d", 0.5, 0, 0.5], ["O", "6c", 0, 0, 0.2214], ["O", "18h", 0.1528, 0.8472, 0.1107]], "relaxed_in": "r²SCAN+U (U = 1.7 eV on Mn)", "starting_structure": "a calculated one from the Alexandria database"}, "values": {"log_moment_slope_with_log_volume": 0.39, "hydrostatic_bulk_modulus_GPa": 84.3}, "ground_state": {"method": "r²SCAN+U", "program": "dft", "energy_above_hull_meV_per_atom": 74, "magnetic_order": "ferrimagnetic", "kind_of_order_is_decided_in_this_method": false}, "notes_on_the_results": {"notes": ["With 2% less and more volume (steps of 0.02 in ln V), and the shape and atoms relaxed, in the same magnetic order, the pressure changes by +1.76 and −1.61 GPa, which is a bulk modulus of 84.3 GPa. Each 1% of volume changes a by 0.23% and c by 0.54%.", "The integral of the spin density's size, which is 1.12 μB per atom, changes by −0.79% when squeezed and by +0.77% when stretched, so d ln m/d ln V is 0.39. The net moment changes by +0.017 and −0.018 μB per formula unit.", "A small strain leads to a lower energy, so the structure may be unstable, and these results are for it with its symmetry kept.", "The remaining notes are on the crystal's structure and ground state.", "Another structure of this formula, one from Alexandria in space group C2/m, lies 46 meV per atom below the crystal.", "The magnetic order is undecided, since the lowest states are too close to rank with confidence.", "The crystal comes out as a metal with its U, which suits insulators: a U favours moments, and an order of charges or orbitals that would open a gap can be missed."]}, "run_times": {"this_property": ["r²SCAN+U relaxation in a fixed cell, 5 runs (13 atoms, 675 k-points, spin-polarised): from 23 s (2 steps) to 41 s (4 steps) on 16 vCPUs (Intel Xeon), summing to 2.5 min."]}}